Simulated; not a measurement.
{"defect": "a vacancy of O", "passivant": "S", "place": "0.5 Å into the amorphous La₂O₃ from interface 1, amorphous La₂O₃ under amorphous SiO₂", "stack": "amorphous La₂O₃ on amorphous SiO₂", "series": ["the passivants of one O vacancy (at O64, a vacancy of O) in a stack of amorphous La₂O₃ on amorphous SiO₂, by the passivant"], "model": "The clean cell has 195 atoms and is 11.0 × 11.0 Å in the plane. It repeats 13 Å of amorphous La₂O₃ and 13 Å of amorphous SiO₂, with no vacuum. The periodic stack has 13 Å of amorphous La₂O₃ and 13 Å of amorphous SiO₂, with two abrupt interfaces and no hydrogen. Both glasses were melted and quenched together, with walls to keep their cations from mixing, on the learned potential NEP89, and then annealed on the learned potential PET-MAD, while a restraint kept the layers from polarising along the normal. This one was chosen from 8 that r²SCAN relaxed, by their energies, gaps, built-in fields and odd coordinations. r²SCAN aged it by keeping whichever of 280 local disturbances lowered it, and relaxed its atoms and its period at a fixed area. It is one model of many possible local structures.", "method": "Plane-wave PAW DFT in our DFT code, with waves that fade out about a cutoff of 510 eV and end at 561, the one k-point (¼, ¼, ¼) and 0.01 eV of Gaussian smearing. The meta-GGA r²SCAN and the screened hybrid HSE06 each relaxed all the atoms, at a fixed lattice. The learned potential PET-MAD, which knows no charge, relaxed 44 starts of the bare defect and 46 with the passivant, and proposed their forms. Rough neutral single points, and then the relaxed states' orbitals, suggested which charges could be stable with the Fermi level between about -1.6 and 5.4 eV on HSE06's scale below. No charge past ±4 was tried, nor past ±2 in a cell that differs from the clean one only by an O atom or an added H. This case is an exception, as its search went on to +6. r²SCAN relaxed the likeliest forms, and any that were built by rule, with the charge +2, +1, 0, −1 or −2 when bare and +6, +5, +4, +2, +1, 0, −1 or −2 with the passivant. In each charge that the bare defect or the passivated one held, it also relaxed any new form among the lowest two that another learned potential found from those forms and 32 or more distortions. For the bare and the passivated defect that search had two rounds, whose starts and forms are counted together, repeats included. The second had more and other distortions, and handed up to twice as many forms to r²SCAN. There were also starts with the guest bonded to nearby O atoms, as nitrite, sulfite or selenite, and with any H of its own as a proton beside it. In the end, in the model of the images, one Gaussian and its dipole were replaced, unless that gave a lower energy, by three Gaussian charges of either sign, at the defect's centre and 4 Å above and below it, which add up to its own and are fitted to the far atoms' potential. The forms were then ranked again. HSE06 relaxed the lowest of them, and further starts. Each charge's lowest state was then solved again with a free spin and a search for lower electronic states. A charge counts only if it stays at the defect, and its periodic images are removed by this study's own solution of Komsa and Pasquarello's model for layered dielectrics. The single points are only of the charges that HSE06 holds. So small a cell can't show a shallow level. A layer's band edges are calculated apart, in the same functional on a k-mesh, and lined up by the potential at its inner atoms. They are the bulk material's, and lack a thin layer's confinement, though a monolayer's are those of the lone sheet. A crystal's have r²SCAN's shift from spin–orbit coupling, which nothing else has, and a glass's lie in the tails of its bands. No energy has vibrations or temperature.", "known_errors": "Against 10 measured activation energies of H₂'s reaction with dangling bonds and of the H's loss, with zero-point terms, HSE06 was 0.35 eV off on average (16% of their size). That missed our marks, but beat predicting no change between like cases. The others' mean misses were: HISS 0.36 eV (17%), r²SCAN 0.39 eV (18%). At the Si and Ge of a channel, its barriers counted from H₂ in the gas were on average 0.33 eV too low (21%), and its energies to free an H atom 0.48 eV too high (18%). Some of the measured barriers count from H₂ dissolved in the oxide, which could move that first error by 0.1 eV (6%) either way. Those are all in Si, SiGe, SiC or SiO₂, and no other material's, passivant's or step's energy was checked. r²SCAN's anharmonic X–H stretches were on average 2.6% from 12 measured ones, some of them on free surfaces. That failed our check, as it did no better between like cases than predicting no change. Against 10 measured levels of dangling bonds at Si and SiC under SiO₂, HSE06 was 0.58 eV off on average (28% of the gap). That failed our check, as it did no better between like cases than predicting no change. On Si its +1/0 levels were on average 0.31 eV too low (28%), and its 0/−1 levels 0.13 eV too high (12%). Against 46 measured levels of main-group defects in bulk crystals, placed in the middle of such stacks' channels, HSE06 gave a value for 43, and was 0.13 eV off on average (7% of the gap). That missed our marks, but beat predicting no change between like cases. Against 24 measured levels of transition metals placed likewise, HSE06 was 0.18 eV off on average (13% of the gap). That passed our check. Against 9 measured levels in insulators, which are less surely assigned, HSE06 gave a value for 7, and was 0.54 eV off on average (8% of the insulator's calculated gap), mostly too low. That missed our marks, but beat predicting no change between like cases. Against 36 measured valence offsets at insulators, HSE06 was 0.73 eV off on average (36% of their size), mostly too low. That missed our marks, but beat predicting no change between like cases. HSE06's isotropic hyperfine couplings were a median of 22% from 9 measured ones. That missed our marks, but beat predicting no change between like cases. A 4×4 k-mesh moved r²SCAN's formation energies of seven defects by up to 0.03 eV (about 1%) in a stack on Si that is 12 Å wide, and a Si vacancy's by 0.18 eV (about 5%) in one of 11 Å. The search for forms had one round unless the method says two, and it can miss a lower one, above all in a glass. After one round, a harder search put some charge over 0.1 eV lower in r²SCAN in 18 of 70 random defects, by 0.55 eV on average (19% of those formation energies) and up to 1.3. After two, a third round did so in 8 of 50 others, by 0.47 eV on average (23% of those formation energies) and up to 1.0. A state with fewer than two unpaired electrons had our DFT code's light search for lower electronic states, and its standard one lowered none of 180 such states. In 139 defects, VASP's r²SCAN levels on the same structures differed by 0.02 eV on average (0.8% of the first layer's HSE06 gap). In 73 cases drawn at random, a wider search from another seed found a passivated form over 0.1 eV lower in r²SCAN for 21, by up to 3.44 eV (74% of its binding energy). In 69 cases, VASP's r²SCAN binding energy on the same structures differed by 0.03 eV on average (0.5%).", "notes": ["In HSE06's charge +6 and +5 the passivated vacancy has moved or spread, by the test that the bare one has. Such a charge's energies and levels include that rearrangement.", "Bare: In r²SCAN charge +2 lies 4.02 eV lower, by its relaxation alone, once the defect has moved to a site nearby, which isn't counted here.", "Bare: In charge 0 the atoms ended in different forms in HSE06 and r²SCAN, so part of their difference is one of structure.", "Bare: No vacancy was annealed. An ionic glass can close up around an ionised one, so charge +2 may reach lower forms, which would raise its levels. In two bulk cells of amorphous IGZO, anneals gained 0.5 to 0.9 eV, though much of that may have been the glass's own ageing.", "Bare: A level within about 1 eV of an edge of amorphous La₂O₃ may be that of a carrier which the glass traps by itself, beside the defect.", "With the passivant: In HSE06 these atoms have left their sites in the clean stack, by up to 3.5 Å: in charge +6 and +5, O73, O126 and O146; in charge +2, O126; in charge −1 and −2, S196. The energies and levels of such a charge include that rearrangement.", "With the passivant: In charge +1 the atoms ended in different forms in HSE06 and r²SCAN, so part of their difference is one of structure.", "With the passivant: In HSE06's charge +6, +5 and −2 the stack has rebonded well beyond the defect, and an atom over 5 Å away has moved by over 1 Å. Its energy and levels include that rearrangement.", "With the passivant: In HSE06 the far atoms' potential fits the model of charge +6 and +5 poorly, so its correction is less sure.", "With the passivant: A level within about 1 eV of an edge of amorphous La₂O₃ may be that of a carrier which the glass traps by itself, beside the defect.", "With the passivant: In charge −1 it lies 2.0 Å into the amorphous La₂O₃ from interface 1, amorphous La₂O₃ under amorphous SiO₂.", "With the passivant: In charge −2 it lies 2.1 Å into the amorphous La₂O₃ from interface 1, amorphous La₂O₃ under amorphous SiO₂.", "With the passivant: At a level outside the gap of amorphous La₂O₃, one of the two charges would in time give its carrier to those bands. It stays at the defect here, since this thin cell's gap is wider or its own atoms hold it.", "Bare: In HSE06's charge +2 and +1 the atoms that have moved or rebonded reach nearly or right across the cell, so that form may need its own periodic images."], "conventions": "Edges, levels and orbitals count from each functional's own valence edge of amorphous La₂O₃, where that layer comes nearest to the bare defect. A built-in field makes that edge vary with depth, which moves any energy that changes the charge. A binding energy is what it takes to remove the passivant, and a reaction energy is negative where passivation gives energy off. A solid element has its r²SCAN structure, a dense k-mesh, and no spin unless it's Cr, Mn, Fe, Co or Ni. An energy at an edge or at mid-gap has the Fermi level there in amorphous La₂O₃, and each defect in its lowest held charge. Atoms keep their numbers in the clean stack, added ones follow those, and z runs across the layers. Each near atom is at its periodic image nearest the defect, so a bond may cross the cell's edge. An IAO charge is an atom's charge in our DFT code's intrinsic atomic orbitals.", "band_edges_eV": {"HSE06": {"amorphous La₂O₃": {"valence": 0.0, "conduction": 4.72}, "amorphous SiO₂": {"valence": -2.06, "conduction": 5.41}}, "HISS": {"amorphous La₂O₃": {"valence": 0.0, "conduction": 5.35}, "amorphous SiO₂": {"valence": -2.34, "conduction": 6.21}}, "TASK": {"amorphous La₂O₃": {"valence": 0.0, "conduction": 4.85}, "amorphous SiO₂": {"valence": -2.12, "conduction": 6.38}}, "r²SCAN": {"amorphous La₂O₃": {"valence": 0.0, "conduction": 3.73}, "amorphous SiO₂": {"valence": -1.85, "conduction": 4.51}}}, "binding_energy_eV": {"against a free S atom": {"with both in charge +1": {"HSE06": 3.87, "HISS": 3.88, "r²SCAN": 4.1}, "with both in charge 0": {"r²SCAN": 5.4}, "at mid-gap": {"r²SCAN": 5.4}, "at the conduction edge": {"HSE06": 6.38, "HISS": 6.52, "r²SCAN": 6.1}}}, "effect on the gap of amorphous La₂O₃": {"bare, it has a deep level in the gap; with the passivant, it has a deep level in the gap, though the search didn't reach charge +8, which may be lower": ["HSE06", "HISS", "TASK", "r²SCAN"]}, "lowest_held_charges_as_the_Fermi_level_rises_through_that_gap": {"passivated": {"HSE06": ["+6", "0", "−2"], "HISS": ["+6", "0", "−2"], "TASK": ["+6", "0", "−2"], "r²SCAN": ["+6", "0", "−2"]}}, "charge_transition_levels_eV": {"bare": {"+1/0": {"HSE06": 2.14, "HISS": 2.63, "TASK": 2.27, "r²SCAN": 1.59}}, "passivated": {"+6/+5, which are never the lowest together in HSE06": {"HSE06": 3.45, "HISS": 3.93, "TASK": 3.31, "r²SCAN": 2.59}, "+6/0": {"HSE06": 1.82, "HISS": 2.29, "TASK": 1.14, "r²SCAN": 1.05}, "+5/+2, which are never the lowest together in HSE06": {"HSE06": 1.36, "HISS": 1.84, "TASK": 0.62, "r²SCAN": 0.65}, "+2/+1, which are never the lowest together in HSE06": {"HSE06": 2.46, "HISS": 2.97, "TASK": 1.59, "r²SCAN": 1.48}, "+1/0, which are never the lowest together in HSE06": {"HSE06": 0.93, "HISS": 1.32, "TASK": 0.08, "r²SCAN": 0.3}, "0/−1, which are never the lowest together in HSE06": {"HSE06": 5.15, "HISS": 5.77, "TASK": 4.6}, "0/−2": {"HSE06": 4.07, "HISS": 4.69, "TASK": 3.68, "r²SCAN": 3.38}, "−1/−2, which are never the lowest together in HSE06": {"HSE06": 3.0, "HISS": 3.61, "TASK": 2.77}}}, "agreement_of_the_functionals": {"spread_of_the_binding_energy_at_mid-gap": "0.32 eV, or 6% of HSE06's binding energy", "all_give_the_reaction_with_the_elements_one_sign": true}, "bare_at_mid-gap_in_HSE06": [{"charge": "0", "net_spin_moment_mu_B": 0, "atoms": [{"atom": "Si107", "bonds_angstrom": {"O38": 1.682, "O185": 1.693, "O180": 1.702, "La1": 3.331}, "bond_angles_degrees": [93.0, 94.9, 99.3, 110.6, 120.2, 136.1], "iao_charge": 1.02, "iao_charge_in_the_clean_stack": 1.77}, {"atom": "La1", "bonds_angstrom": {"O126": 2.206, "O167": 2.315, "O70": 2.371, "O157": 2.556, "O84": 2.778, "Si107": 3.331}, "iao_charge": 0.97, "iao_charge_in_the_clean_stack": 1.08}, {"atom": "La34", "bonds_angstrom": {"O89": 2.226, "O190": 2.421, "O62": 2.459, "O63": 2.511, "O45": 2.544, "O126": 2.92}, "iao_charge": 1.14, "iao_charge_in_the_clean_stack": 1.2}, {"atom": "La8", "bonds_angstrom": {"O132": 2.29, "O153": 2.316, "O66": 2.372, "O178": 2.464, "O81": 2.744, "O56": 2.755}, "iao_charge": 1.09, "iao_charge_in_the_clean_stack": 1.1}, {"atom": "O168", "bonds_angstrom": {"La12": 2.325, "La3": 2.566, "La19": 2.602, "La11": 2.673}, "bond_angles_degrees": [91.0, 92.7, 101.6, 107.3, 118.9, 137.1], "iao_charge": -0.78, "iao_charge_in_the_clean_stack": -0.77}, {"atom": "O195", "bonds_angstrom": {"La16": 2.285, "La22": 2.346, "La3": 2.35}, "bond_angles_degrees": [102.2, 112.0, 145.6], "iao_charge": -0.71, "iao_charge_in_the_clean_stack": -0.72}, {"atom": "La10", "bonds_angstrom": {"O87": 2.26, "O56": 2.333, "O86": 2.372, "O75": 2.404, "O178": 2.574, "O81": 2.737}, "iao_charge": 1.07, "iao_charge_in_the_clean_stack": 1.1}, {"atom": "La16", "bonds_angstrom": {"O195": 2.285, "O76": 2.305, "O55": 2.423, "O137": 2.472, "O47": 2.482}, "iao_charge": 1.09, "iao_charge_in_the_clean_stack": 1.1}], "distances_across_the_defect_angstrom": {"Si107–La1": 3.33, "La1–La34": 4.04, "Si107–La34": 4.05}, "new_bonds_angstrom": {"La1–Si107": 3.33, "La8–O81": 2.74, "La19–O168": 2.6, "La34–O62": 2.46}, "broken_bonds_angstrom": {"La8–O168": 3.4, "La8–O195": 3.46, "La10–O195": 3.72, "La16–O87": 3.4, "La19–O177": 3.25, "La24–O62": 3.25}, "largest_move_of_a_host_atom_angstrom": {"within 5 Å": 0.53, "beyond": 0.45}, "localised_orbitals": [{"eV": 1.1, "spin": "both", "filling": 1.0, "share_on_the_near_atoms": 0.94, "largest_shares": {"Si107": 0.53, "La1": 0.09, "O185": 0.09, "O38": 0.08}}], "included_correction_for_periodic_images_eV": 0.0}], "passivated_in_HSE06": [{"charge": "+6", "net_spin_moment_mu_B": 0, "atoms": [{"atom": "S196", "bonds_angstrom": {"O146": 1.481, "O190": 1.485, "O126": 1.49, "Si107": 2.271}, "bond_angles_degrees": [99.8, 106.0, 108.4, 109.0, 112.0, 120.5], "iao_charge": 1.92}, {"atom": "La4", "bonds_angstrom": {"O184": 2.33, "O85": 2.341, "O177": 2.384, "O166": 2.497, "O73": 2.527, "O74": 2.584}, "iao_charge": 1.12, "iao_charge_in_the_clean_stack": 1.1}, {"atom": "O146", "bonds_angstrom": {"S196": 1.481, "La1": 2.691, "La25": 3.054}, "bond_angles_degrees": [88.7, 92.5, 119.7], "iao_charge": -0.84, "iao_charge_in_the_clean_stack": -0.75}, {"atom": "La6", "bonds_angstrom": {"O188": 2.333, "O154": 2.387, "O76": 2.4, "O53": 2.429, "O39": 2.473, "O138": 2.904, "O176": 3.097}, "iao_charge": 1.27, "iao_charge_in_the_clean_stack": 1.23}, {"atom": "O137", "bonds_angstrom": {"La16": 2.422, "La29": 2.453, "La22": 2.492, "La18": 2.766}, "bond_angles_degrees": [85.2, 98.4, 100.4, 101.4, 102.1, 154.7], "iao_charge": -0.77, "iao_charge_in_the_clean_stack": -0.79}, {"atom": "La8", "bonds_angstrom": {"O132": 2.262, "O66": 2.346, "O153": 2.41, "O56": 2.629, "O178": 2.661, "O195": 2.671, "O81": 3.135}, "iao_charge": 1.08, "iao_charge_in_the_clean_stack": 1.1}, {"atom": "O168", "bonds_angstrom": {"La12": 2.319, "La3": 2.487, "La19": 2.522}, "bond_angles_degrees": [104.7, 105.9, 147.8], "iao_charge": -0.77, "iao_charge_in_the_clean_stack": -0.77}, {"atom": "La11", "bonds_angstrom": {"O132": 2.34, "O184": 2.355, "O88": 2.424, "O58": 2.453, "O41": 2.615, "O73": 2.652}, "iao_charge": 1.12, "iao_charge_in_the_clean_stack": 1.02}], "new_bonds_angstrom": {"La1–O146": 2.69, "La4–O73": 2.53, "La6–O138": 2.9, "La7–O166": 2.98, "La9–O49": 2.89, "La11–O41": 2.61, "La13–O76": 2.62, "La13–O176": 3.03, "La14–O56": 2.67, "La17–O85": 2.33, "La18–O137": 2.77, "La19–O168": 2.52, "La20–O73": 2.47, "La21–O169": 2.82, "La25–O146": 3.05, "La31–O79": 2.59, "La31–O89": 2.8, "La33–O170": 2.81, "La34–O62": 2.29, "Si107–S196": 2.27, "O126–S196": 1.49, "O146–S196": 1.48, "O190–S196": 1.48}, "broken_bonds_angstrom": {"La4–O146": 3.45, "La6–O137": 3.87, "La8–O168": 3.29, "La11–O168": 4.19, "La13–O41": 3.81, "La14–O76": 3.49, "La14–O79": 4.21, "La17–O146": 4.26, "La19–O177": 3.68, "La20–O126": 4.53, "La20–O146": 3.63, "La23–O146": 5.86, "La28–O85": 4.09, "La31–O45": 3.24, "La31–O126": 4.58, "La33–O73": 4.51}, "largest_move_of_a_host_atom_angstrom": {"within 5 Å": 3.39, "beyond": 1.18}, "included_correction_for_periodic_images_eV": 0.89}, {"charge": "+5", "net_spin_moment_mu_B": 1, "atoms": [{"atom": "S196", "bonds_angstrom": {"O146": 1.476, "O190": 1.484, "O126": 1.488, "Si107": 2.242}, "bond_angles_degrees": [103.2, 106.4, 108.8, 109.2, 112.4, 116.2], "iao_charge": 1.93}, {"atom": "La1", "bonds_angstrom": {"O70": 2.216, "O167": 2.33, "O84": 2.476, "O126": 2.52, "O157": 2.576, "O146": 2.655}, "iao_charge": 0.92, "iao_charge_in_the_clean_stack": 1.08}, {"atom": "La4", "bonds_angstrom": {"O85": 2.328, "O184": 2.339, "O177": 2.377, "O166": 2.505, "O73": 2.528, "O74": 2.556}, "iao_charge": 1.11, "iao_charge_in_the_clean_stack": 1.1}, {"atom": "O146", "bonds_angstrom": {"S196": 1.476, "La1": 2.655, "La25": 2.853}, "bond_angles_degrees": [93.4, 94.7, 127.6], "iao_charge": -0.83, "iao_charge_in_the_clean_stack": -0.75}, {"atom": "La6", "bonds_angstrom": {"O188": 2.342, "O154": 2.389, "O76": 2.39, "O53": 2.426, "O39": 2.452, "O138": 2.951, "O176": 3.06}, "iao_charge": 1.25, "iao_charge_in_the_clean_stack": 1.23}, {"atom": "O137", "bonds_angstrom": {"La16": 2.441, "La29": 2.444, "La22": 2.509, "La18": 2.691}, "bond_angles_degrees": [85.6, 97.0, 100.0, 100.9, 102.8, 154.8], "iao_charge": -0.78, "iao_charge_in_the_clean_stack": -0.79}, {"atom": "La11", "bonds_angstrom": {"O132": 2.333, "O184": 2.356, "O88": 2.377, "O58": 2.491, "O41": 2.583, "O73": 2.662}, "iao_charge": 1.11, "iao_charge_in_the_clean_stack": 1.02}, {"atom": "O168", "bonds_angstrom": {"La12": 2.372, "La19": 2.482, "La3": 2.504, "La8": 3.127}, "bond_angles_degrees": [72.3, 83.1, 102.3, 106.0, 140.6, 151.4], "iao_charge": -0.78, "iao_charge_in_the_clean_stack": -0.77}], "new_bonds_angstrom": {"La1–O146": 2.65, "La4–O73": 2.53, "La6–O138": 2.95, "La7–O166": 2.89, "La9–O49": 2.89, "La11–O41": 2.58, "La13–O76": 2.62, "La13–O176": 3.07, "La14–O56": 2.63, "La17–O85": 2.31, "La18–O137": 2.69, "La19–O168": 2.48, "La20–O73": 2.51, "La25–O146": 2.85, "La31–O79": 2.78, "La31–O89": 2.77, "La33–O170": 2.81, "La34–O62": 2.27, "Si107–S196": 2.24, "O126–S196": 1.49, "O146–S196": 1.48, "O190–S196": 1.48}, "broken_bonds_angstrom": {"La4–O146": 3.52, "La6–O137": 3.86, "La11–O168": 4.09, "La13–O41": 3.82, "La14–O76": 3.45, "La14–O79": 4.23, "La17–O146": 4.32, "La19–O177": 3.66, "La20–O126": 4.51, "La20–O146": 3.83, "La23–O146": 6.02, "La28–O85": 4.2, "La31–O126": 4.35, "La31–O158": 3.41, "La33–O73": 4.52}, "largest_move_of_a_host_atom_angstrom": {"within 5 Å": 3.55, "beyond": 1.27}, "hirshfeld_spins": {"La1": 0.28, "La20": 0.17, "La31": 0.14, "La12": 0.14}, "hyperfine_couplings_MHz": [{"atom": "La1", "isotope": "La-139", "isotropic": 486.4, "principal_values": [462.8, 465.1, 531.3]}, {"atom": "La20", "isotope": "La-139", "isotropic": 204.9, "principal_values": [191.8, 194.5, 228.4]}, {"atom": "La12", "isotope": "La-139", "isotropic": 128.6, "principal_values": [116.2, 119.0, 150.7]}, {"atom": "La31", "isotope": "La-139", "isotropic": 100.5, "principal_values": [82.4, 85.7, 133.5]}], "localised_orbitals": [{"eV": 2.75, "spin": "up", "filling": 1.0, "share_on_the_near_atoms": 0.31, "largest_shares": {"La1": 0.25, "La20": 0.12, "La31": 0.1, "La12": 0.09}}], "included_correction_for_periodic_images_eV": 0.63}, {"charge": "+2", "net_spin_moment_mu_B": 0, "atoms": [{"atom": "S196", "bonds_angstrom": {"O126": 1.638, "Si107": 2.185}, "bond_angles_degrees": [99.3], "iao_charge": 0.22}, {"atom": "La20", "bonds_angstrom": {"O178": 2.356, "O89": 2.371, "O146": 2.406, "O88": 2.499, "O73": 2.561, "O158": 2.794}, "iao_charge": 1.18, "iao_charge_in_the_clean_stack": 1.21}, {"atom": "O126", "bonds_angstrom": {"S196": 1.638, "La1": 2.338, "La34": 2.439}, "bond_angles_degrees": [93.9, 118.6, 144.3], "iao_charge": -0.71, "iao_charge_in_the_clean_stack": -0.71}, {"atom": "La31", "bonds_angstrom": {"O142": 2.301, "O85": 2.365, "O70": 2.466, "O158": 2.491, "O45": 2.729}, "iao_charge": 1.22, "iao_charge_in_the_clean_stack": 1.21}], "new_bonds_angstrom": {"La19–O168": 2.85, "La20–O73": 2.56, "La34–O62": 2.43, "Si107–S196": 2.18, "O126–S196": 1.64}, "broken_bonds_angstrom": {"La20–O126": 4.31, "La31–O126": 4.27}, "largest_move_of_a_host_atom_angstrom": {"within 5 Å": 1.98, "beyond": 0.32}, "localised_orbitals": [{"eV": -0.25, "spin": "both", "filling": 1.0, "share_on_the_near_atoms": 0.62, "largest_shares": {"S196": 0.24, "O190": 0.18, "O126": 0.1, "O62": 0.04}}], "included_correction_for_periodic_images_eV": 0.05}, {"charge": "+1", "net_spin_moment_mu_B": 1, "atoms": [{"atom": "S196", "bonds_angstrom": {"Si107": 2.095, "La1": 2.856, "La34": 3.09}, "bond_angles_degrees": [90.9, 108.7, 115.1], "iao_charge": -0.37}, {"atom": "O190", "bonds_angstrom": {"La5": 2.419, "La17": 2.547, "La34": 2.595}, "bond_angles_degrees": [91.4, 129.9, 137.0], "iao_charge": -0.58, "iao_charge_in_the_clean_stack": -0.71}, {"atom": "La8", "bonds_angstrom": {"O132": 2.292, "O66": 2.341, "O153": 2.351, "O178": 2.488, "O56": 2.741, "O81": 2.787}, "iao_charge": 1.1, "iao_charge_in_the_clean_stack": 1.1}, {"atom": "O168", "bonds_angstrom": {"La12": 2.311, "La19": 2.552, "La3": 2.613, "La11": 2.78}, "bond_angles_degrees": [89.0, 90.7, 102.4, 110.6, 117.8, 137.1], "iao_charge": -0.78, "iao_charge_in_the_clean_stack": -0.77}, {"atom": "La10", "bonds_angstrom": {"O87": 2.294, "O56": 2.327, "O86": 2.354, "O75": 2.41, "O178": 2.588, "O81": 2.831}, "iao_charge": 1.09, "iao_charge_in_the_clean_stack": 1.1}, {"atom": "O195", "bonds_angstrom": {"La16": 2.324, "La3": 2.342, "La22": 2.371}, "bond_angles_degrees": [100.6, 108.4, 151.0], "iao_charge": -0.71, "iao_charge_in_the_clean_stack": -0.72}, {"atom": "La19", "bonds_angstrom": {"O184": 2.374, "O74": 2.403, "O153": 2.442, "O48": 2.481, "O168": 2.552, "O131": 2.636}, "iao_charge": 1.18, "iao_charge_in_the_clean_stack": 1.16}, {"atom": "O177", "bonds_angstrom": {"La7": 2.185, "La4": 2.361}, "bond_angles_degrees": [91.8, 113.0, 141.7], "iao_charge": -0.7, "iao_charge_in_the_clean_stack": -0.7}], "new_bonds_angstrom": {"La1–S196": 2.86, "La7–O166": 2.99, "La8–O81": 2.79, "La19–O168": 2.55, "La34–O62": 2.36, "La34–S196": 3.09, "Si107–S196": 2.09}, "broken_bonds_angstrom": {"La8–O168": 3.43, "La10–O195": 3.52, "La19–O177": 3.26, "La34–O126": 3.54}, "largest_move_of_a_host_atom_angstrom": {"within 5 Å": 0.69, "beyond": 0.46}, "hirshfeld_spins": {"O190": 0.62, "S196": 0.25}, "hyperfine_couplings_MHz": [{"atom": "O190", "isotope": "O-17", "isotropic": -76.9, "principal_values": [-280.5, 24.6, 25.1]}, {"atom": "S196", "isotope": "S-33", "isotropic": 85.7, "principal_values": [57.8, 58.5, 140.9]}, {"atom": "La1", "isotope": "La-139", "isotropic": 77.2, "principal_values": [63.5, 64.2, 104.0]}, {"atom": "O48", "isotope": "O-17", "isotropic": -5.0, "principal_values": [-15.0, -0.1, 0.0]}], "localised_orbitals": [{"eV": -0.43, "spin": "up", "filling": 1.0, "largest_shares": {"S196": 0.26, "O190": 0.1, "O70": 0.06}}, {"eV": 2.33, "spin": "down", "filling": 0.0, "share_on_the_near_atoms": 0.91, "largest_shares": {"O190": 0.54, "S196": 0.26}}], "included_correction_for_periodic_images_eV": 0.01}, {"charge": "0", "net_spin_moment_mu_B": 0, "atoms": [{"atom": "S196", "bonds_angstrom": {"Si107": 2.069, "La1": 2.79, "La34": 3.172, "La25": 3.436}, "bond_angles_degrees": [79.2, 86.3, 92.7, 107.5, 116.8, 166.1], "iao_charge": -0.51}, {"atom": "La34", "bonds_angstrom": {"O89": 2.231, "O62": 2.434, "O190": 2.445, "O63": 2.479, "O45": 2.556, "S196": 3.172}, "iao_charge_in_the_clean_stack": 1.2}, {"atom": "O126", "bonds_angstrom": {"La1": 2.193, "La31": 2.334, "La20": 2.493}, "bond_angles_degrees": [104.3, 107.4, 147.8], "iao_charge": -0.68, "iao_charge_in_the_clean_stack": -0.71}], "new_bonds_angstrom": {"La1–S196": 2.79, "La7–O166": 2.84, "La25–S196": 3.44, "La34–O62": 2.43, "La34–S196": 3.17, "Si107–S196": 2.07}, "broken_bonds_angstrom": {"La34–O126": 3.61}, "largest_move_of_a_host_atom_angstrom": {"within 5 Å": 0.61, "beyond": 0.31}, "included_correction_for_periodic_images_eV": 0.0, "near_atoms_angstrom": {"S196": [0.0, 0.0, 0.0], "Si107": [-0.31, 0.66, 1.94], "La1": [1.37, -2.41, -0.31], "O180": [-0.47, 2.27, 1.8], "O185": [0.99, 0.37, 2.87], "O38": [-1.73, 0.14, 2.53], "O166": [1.47, 2.74, -0.16], "La34": [-2.73, -1.24, -1.04], "O126": [0.52, -2.15, -2.31], "O190": [-2.82, 1.2, -1.05], "Si94": [0.22, 3.32, 0.7], "La25": [3.25, 1.05, 0.41], "O167": [3.43, -1.28, -0.41], "O157": [0.53, -3.26, 1.98], "O54": [-1.04, 3.76, -0.23], "O146": [-0.11, 2.0, -3.53], "O63": [-3.61, -1.36, 1.27], "O89": [-2.16, -1.44, -3.19], "La20": [-0.19, -0.59, -4.12], "O45": [-1.96, -3.66, -0.75], "La31": [-0.26, -4.28, -2.88], "O62": [-4.89, -2.32, -1.3]}}, {"charge": "−1", "net_spin_moment_mu_B": 1, "atoms": [{"atom": "S196", "bonds_angstrom": {"La1": 2.831, "La20": 2.996, "La34": 3.047, "La17": 3.441}, "bond_angles_degrees": [80.4, 81.0, 85.7, 86.7, 91.6, 167.0], "iao_charge": -0.65}, {"atom": "Si107", "bonds_angstrom": {"O180": 1.612, "O38": 1.628, "O185": 1.665}, "bond_angles_degrees": [104.9, 107.4, 115.1], "iao_charge": 1.37, "iao_charge_in_the_clean_stack": 1.77}, {"atom": "La8", "bonds_angstrom": {"O132": 2.304, "O178": 2.325, "O153": 2.333, "O66": 2.412, "O81": 2.599, "O56": 2.892}, "iao_charge": 1.07, "iao_charge_in_the_clean_stack": 1.1}, {"atom": "O168", "bonds_angstrom": {"La12": 2.388, "La19": 2.444, "La3": 2.569, "La11": 2.636}, "bond_angles_degrees": [93.2, 93.6, 106.6, 110.2, 115.0, 131.4], "iao_charge": -0.77, "iao_charge_in_the_clean_stack": -0.77}, {"atom": "O195", "bonds_angstrom": {"La16": 2.288, "La22": 2.414, "La3": 2.43}, "bond_angles_degrees": [100.1, 109.9, 134.0], "iao_charge": -0.74, "iao_charge_in_the_clean_stack": -0.72}, {"atom": "La10", "bonds_angstrom": {"O87": 2.26, "O56": 2.314, "O86": 2.384, "O75": 2.407, "O178": 2.495, "O81": 2.736}, "iao_charge": 1.05, "iao_charge_in_the_clean_stack": 1.1}, {"atom": "La16", "bonds_angstrom": {"O195": 2.288, "O55": 2.344, "O76": 2.357, "O47": 2.447, "O137": 2.524}, "iao_charge": 1.07, "iao_charge_in_the_clean_stack": 1.1}, {"atom": "O87", "bonds_angstrom": {"La10": 2.26, "La35": 2.268, "La32": 2.291}, "bond_angles_degrees": [111.0, 117.6, 126.4], "iao_charge": -0.67, "iao_charge_in_the_clean_stack": -0.69}], "new_bonds_angstrom": {"La1–S196": 2.83, "La7–O166": 2.79, "La8–O81": 2.6, "La12–O126": 3.04, "La17–S196": 3.44, "La19–O168": 2.44, "La19–O190": 2.46, "La20–S196": 3.0, "La34–O62": 2.47, "La34–S196": 3.05}, "broken_bonds_angstrom": {"La8–O168": 3.73, "La8–O195": 3.93, "La10–O195": 4.32, "La16–O87": 3.58, "La19–O131": 3.83, "La19–O177": 3.67, "La20–O178": 3.4, "La27–O55": 3.39, "La31–O45": 3.21, "La34–O126": 4.24}, "largest_move_of_a_host_atom_angstrom": {"beyond": 0.96}, "hirshfeld_spins": {"Si107": 0.66}, "hyperfine_couplings_MHz": [{"atom": "Si107", "isotope": "Si-29", "isotropic": -1127.1, "principal_values": [-1241.0, -1070.4, -1069.8]}, {"atom": "O38", "isotope": "O-17", "isotropic": -68.6, "principal_values": [-93.7, -56.7, -55.4]}, {"atom": "O180", "isotope": "O-17", "isotropic": -72.4, "principal_values": [-92.4, -63.0, -61.9]}, {"atom": "O185", "isotope": "O-17", "isotropic": -51.8, "principal_values": [-77.0, -39.7, -38.8]}], "localised_orbitals": [{"eV": 0.6, "spin": "down", "filling": 1.0, "share_on_the_near_atoms": 0.9, "largest_shares": {"S196": 0.68}}, {"eV": 0.67, "spin": "up", "filling": 1.0, "share_on_the_near_atoms": 0.89, "largest_shares": {"Si107": 0.14}}, {"eV": 0.79, "spin": "down", "filling": 1.0, "share_on_the_near_atoms": 0.93, "largest_shares": {"S196": 0.65}}, {"eV": 0.93, "spin": "up", "filling": 1.0, "share_on_the_near_atoms": 0.88, "largest_shares": {"S196": 0.38, "Si107": 0.27, "O180": 0.06}}, {"eV": 4.04, "spin": "down", "filling": 0.0, "share_on_the_near_atoms": 0.75, "largest_shares": {"Si107": 0.55, "O38": 0.09, "O185": 0.08}}], "included_correction_for_periodic_images_eV": -0.01}, {"charge": "−2", "net_spin_moment_mu_B": 0, "atoms": [{"atom": "S196", "bonds_angstrom": {"La1": 2.857, "La20": 2.943, "La34": 3.152, "La17": 3.392, "La25": 3.476}, "iao_charge": -0.62}, {"atom": "La8", "bonds_angstrom": {"O132": 2.304, "O153": 2.309, "O178": 2.314, "O66": 2.413, "O81": 2.629, "O56": 2.976}, "iao_charge": 1.06, "iao_charge_in_the_clean_stack": 1.1}, {"atom": "O168", "bonds_angstrom": {"La12": 2.401, "La19": 2.476, "La3": 2.564, "La11": 2.574}, "bond_angles_degrees": [93.7, 95.3, 105.9, 107.9, 115.3, 132.1], "iao_charge": -0.77, "iao_charge_in_the_clean_stack": -0.77}, {"atom": "O195", "bonds_angstrom": {"La16": 2.289, "La22": 2.427, "La3": 2.464}, "bond_angles_degrees": [99.2, 109.5, 132.3], "iao_charge": -0.75, "iao_charge_in_the_clean_stack": -0.72}, {"atom": "La10", "bonds_angstrom": {"O87": 2.264, "O56": 2.308, "O86": 2.392, "O75": 2.412, "O178": 2.497, "O81": 2.695}, "iao_charge": 1.05, "iao_charge_in_the_clean_stack": 1.1}, {"atom": "La16", "bonds_angstrom": {"O195": 2.289, "O55": 2.333, "O76": 2.359, "O47": 2.432, "O137": 2.546}, "iao_charge": 1.06, "iao_charge_in_the_clean_stack": 1.1}, {"atom": "O87", "bonds_angstrom": {"La10": 2.264, "La35": 2.266, "La32": 2.288}, "bond_angles_degrees": [111.4, 118.6, 126.8], "iao_charge": -0.67, "iao_charge_in_the_clean_stack": -0.69}, {"atom": "La19", "bonds_angstrom": {"O74": 2.41, "O190": 2.442, "O48": 2.452, "O168": 2.476, "O153": 2.549, "O184": 2.551}, "iao_charge": 1.19, "iao_charge_in_the_clean_stack": 1.16}], "new_bonds_angstrom": {"La1–S196": 2.86, "La7–O166": 2.7, "La8–O81": 2.63, "La12–O126": 3.1, "La17–S196": 3.39, "La19–O168": 2.48, "La19–O190": 2.44, "La20–S196": 2.94, "La25–O185": 3.04, "La25–S196": 3.48, "La34–O62": 2.44, "La34–S196": 3.15}, "broken_bonds_angstrom": {"La8–O168": 3.7, "La8–O195": 3.99, "La10–O195": 4.4, "La16–O87": 3.66, "La19–O131": 3.88, "La19–O177": 3.6, "La20–O178": 3.44, "La25–O186": 3.42, "La27–O55": 3.34, "La34–O126": 4.2}, "largest_move_of_a_host_atom_angstrom": {"within 5 Å": 1.42, "beyond": 1.05}, "localised_orbitals": [{"eV": 0.58, "spin": "both", "filling": 1.0, "share_on_the_near_atoms": 0.89, "largest_shares": {"S196": 0.64}}, {"eV": 0.68, "spin": "both", "filling": 1.0, "share_on_the_near_atoms": 0.9, "largest_shares": {"S196": 0.64}}, {"eV": 0.88, "spin": "both", "filling": 1.0, "share_on_the_near_atoms": 0.9, "largest_shares": {"S196": 0.64}}], "included_correction_for_periodic_images_eV": 0.09}], "higher_forms_with_the_passivant": {"charge +2": {"r²SCAN": [{"eV_higher": 0.55, "net_spin_moment_mu_B": 0, "new_bonds_angstrom": {"La1–S196": 2.86, "La7–O166": 2.71, "La25–S196": 3.36, "La34–S196": 3.27, "La36–O126": 2.43, "O45–O126": 1.48, "Si107–S196": 2.1}, "broken_bonds_angstrom": {"La20–O126": 5.0, "La31–O126": 3.39}}, {"eV_higher": 0.59, "net_spin_moment_mu_B": 0, "new_bonds_angstrom": {"La1–S196": 2.82, "La7–O166": 2.83, "La25–S196": 3.45, "La31–O89": 2.74, "La34–S196": 3.14, "O89–O126": 1.48, "Si107–S196": 2.08}}]}, "charge +1": {"HSE06": [{"eV_higher": 0.07, "net_spin_moment_mu_B": 1, "new_bonds_angstrom": {"La1–S196": 2.78, "La7–O166": 2.87, "La20–O73": 2.73, "La25–S196": 3.4, "La31–O89": 2.94, "La34–O62": 2.46, "La34–S196": 3.14, "Si107–S196": 2.07}}], "r²SCAN": [{"eV_higher": 0.07, "net_spin_moment_mu_B": 1, "new_bonds_angstrom": {"La1–S196": 2.87, "La7–O166": 2.93, "La34–S196": 3.11, "Si107–S196": 2.1}, "broken_bonds_angstrom": {"La8–O168": 3.18, "La34–O126": 3.68}}, {"eV_higher": 1.72, "net_spin_moment_mu_B": 1, "new_bonds_angstrom": {"La7–O166": 3.01, "O126–S196": 1.66}, "broken_bonds_angstrom": {"La20–O126": 4.36, "La31–O126": 4.22}}, {"eV_higher": 2.22, "net_spin_moment_mu_B": 1, "new_bonds_angstrom": {"La1–S196": 2.83, "La7–O166": 2.86, "La25–S196": 3.38, "La31–O89": 2.73, "La34–S196": 3.18, "O89–O126": 1.48, "Si107–S196": 2.08}}]}}, "charges_tried_and_not_held_with_the_passivant": {"HSE06": {"+4": "an electron lay in the stack's own empty states, wholly or in part", "+3": "the charge or a change of bonds went elsewhere in the stack"}, "r²SCAN": {"+4": "an electron lay in the stack's own empty states, wholly or in part", "−1": "the charge or a change of bonds went elsewhere in the stack"}}, "run_times": ["r²SCAN relaxation in our DFT code, 30 runs (194 to 195 atoms): 94 to 1,774 s each on 16 vCPUs (AMD EPYC, AMD EPYC 9755, Intel Xeon).", "search of the defect's forms with the learned potential PET-MAD, 4 runs (194 to 195 atoms): 152 to 217 s each on 16 vCPUs (AMD EPYC, Intel Xeon).", "r²SCAN single point with a search for lower states in our DFT code, 4 runs (194 to 195 atoms): 114 to 446 s each on 16 vCPUs (AMD EPYC, Intel Xeon).", "r²SCAN rough single points on the proposed forms in our DFT code, 7 runs (194 to 195 atoms): 63 to 204 s each on 16 vCPUs (AMD EPYC, AMD EPYC 9755, Intel Xeon 6975P-C).", "relaxations with a learned potential, and not DFT, 11 runs (194 to 195 atoms): 7 to 17 s each on one shared H100.", "HSE06 relaxation in our DFT code, 8 runs (194 to 195 atoms): 438 to 4,855 s each on 16 vCPUs (AMD EPYC, Intel Xeon).", "HSE06 single point with a search for lower states in our DFT code (195 atoms): 28 s on one H200.", "HSE06 single point with a search for lower states in our DFT code, 3 runs (194 atoms): 444 to 678 s each on 32 vCPUs (AMD EPYC).", "r²SCAN relaxation in our DFT code, 28 runs (195 atoms): 13 to 34 s each on one H100.", "r²SCAN single point with a search for lower states in our DFT code, 6 runs (195 atoms): 12 to 15 s each on one H100.", "HSE06 relaxation in our DFT code, 10 runs (195 atoms): 19 to 68 s each on one H100.", "HSE06 single point with a search for lower states in our DFT code, 7 runs (195 atoms): 31 to 34 s each on one H100.", "HISS single point with a search for lower states in our DFT code, 3 runs (194 atoms): 449 to 747 s each on 32 vCPUs (AMD EPYC, Intel Xeon).", "HISS single point with a search for lower states in our DFT code (195 atoms): 43 s on one H200.", "TASK single point with a search for lower states in our DFT code, 4 runs (194 to 195 atoms): 116 to 466 s each on 16 vCPUs (AMD EPYC, Intel Xeon).", "HISS single point with a search for lower states in our DFT code, 7 runs (195 atoms): 43 to 56 s each on one H100.", "TASK single point with a search for lower states in our DFT code, 7 runs (195 atoms): 12 to 17 s each on one H100."]}